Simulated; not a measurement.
{"series": "Added O atoms in amorphous In–Ga oxide (In:Ga = 1:2)", "what_changes": "the site", "about": "These values are gathered from the members' own records, and the series may have further members that aren't given here. A pair of members is compared in the methods that have both. The methods disagree on it if two put it in opposite orders, each by more than any stated margin, and it's otherwise too close to tell if one is within that margin. Signs are counted likewise. A percentage is null where the mean size is within the margin. Agreement between methods doesn't show that they're right.", "quantities": [{"quantity": "the barrier of the lowest hop found at charge −2 (the spare oxide ion moves on), in eV"}, {"quantity": "the barrier of the lowest hop found at charge 0 (the O–O bond passes to another pair of O), in eV"}, {"quantity": "the level (0/−2) from the conduction edge, in eV", "methods_and_checks": ["Plane-wave PAW DFT in our DFT code, in periodic amorphous cells of about 72 metal atoms that a learned potential quenched and r²SCAN relaxed. r²SCAN found the structures, and the hybrids are single points there. DD-PBE0 has 1/ε∞ of exact exchange, and HISS is a double range-separated hybrid. Each site is an O that was chosen at random, apart from its cell's others. \"HSE06, relaxed\" is no single point, but has each structure converged again in HSE06. At each charge DFT relaxed starting structures about the site. Where a first round of those gave a form of the wanted sort, with an even number of electrons, a learned potential proposed more. The lowest form of that sort was taken, which needn't be the lowest in the cell. Where hops were searched, it then settled, step by step, into any lower minimum that it reaches with its charge kept, either over less than 0.2 eV or, if that minimum is no hop away, by a way no higher than its lowest hop. The film wasn't annealed about it. At −2 the added O is an oxide ion like the rest, and is taken to be the one that is left over when all O are matched to the perfect film's sites by the least movement. At 0 two O are bonded, as a peroxide. The first starts lay within about 3.5 Å of the chosen O, and were followed wherever they relaxed to. The charge −1, which has one hole within 4.2 Å of the added O, was searched from their forms. A single hole counts as trapped if two atoms have at least 0.45 of its spin in r²SCAN, by Hirshfeld's moments. r²SCAN tends to spread a hole, and to distort the film too little about it. It may find none where a hybrid would, and the hybrids' single points may bind one too weakly. That, or a missed form, would make the correlation energy U too low. So a hole was also relaxed in HSE06 directly, with the metals pushed back from one O near the defect, and the spin set there. It began from r²SCAN's lowest minimum, or from the form with no hole, and r²SCAN's starts may include its result. In \"HSE06, relaxed\", levels and comparisons between sites take the lower of the two forms, unless that hole went over 4.2 Å away. Where it's over 0.1 eV the lower, those comparisons leave out the other methods' values that involve this charge, as a film's means always do. They leave out those values in every method where HSE06's hole didn't stay at the defect, and r²SCAN's lies over 0.2 eV above one that spread or went elsewhere. A formation energy has the Fermi level at the same method's conduction edge, counts O from ½O₂ at rest, and has Kumagai and Oba's correction for a charge's images. A level (q/q′) is the Fermi level at which those charges' lowest forms tie. Unless they say otherwise, levels are counted from the same method's conduction edge in the perfect cell, with its atoms at rest, so a positive one is in the band. The valence edge is that cell's highest filled level, and a level under it means that the holes would rather be in the band. Two charges' forms may lie at different places, and what is calculated from both then includes the energy of that move. A site that has no such form, as one that traps nothing, has no value. At 30 sites of ten such defects in three compositions, r²SCAN's search was repeated with up to twice the starts and other random shakes. Of their 55 forms, 51 kept their energy within 0.05 eV. The other four differed by 0.3 to 0.5 eV (20 to 35% of r²SCAN's mean gap), two each way, so a search can miss a lower form. In cells four times as large, relaxed again in r²SCAN at the lower cutoff and with no new search, 55 formation energies moved by 0.13 eV, and 39 levels by 0.12 (root mean squares; both about 9% of that gap). Those of charged added O, of two holes and of two trapped electrons moved by up to 0.5. At the same structures, 16 r²SCAN levels differed in VASP by 0.04 eV, and 47 formation energies by 0.08 (root mean squares; 3 and 6% of that gap). From each method's conduction edge, 27 two-electron levels of added O, and of N, F or Cl in an O's place, lay on average 0.60 eV higher in r²SCAN than in the RPA with G₀W₀'s edge, and 0.42 higher in HSE06 (20 and 14% of G₀W₀'s gap). DD-PBE0's and HISS's differed from the RPA's by 2 and 4% of it (root mean squares). No energy or level of this defect in an amorphous film was compared with a measurement, so those and their trends with composition are unchecked. We found no sound measured energy of a peroxide of In, Ga or Zn. In crystals, the enthalpies of making Li₂O₂, SrO₂ and BaO₂ from their metals' oxides and O₂ were compared with measured ones, at 298 K and with r²SCAN's harmonic modes. HSE06's were too high by 0.29 eV for each added O (a root mean square; 49% of their size), which misses our bar of 0.2 eV, DD-PBE0's by 49%, HISS's by 41% and r²SCAN's by 27%. HSE06's changes between metals were off by 17% of the measured changes, within our bar of 50%. HSE06's gap of amorphous InGaZnO₄ is 21% under measured ones, and DD-PBE0's and HISS's are 8 to 9% over."], "members": [{"member": "cell 1, site 140", "note": "Its charges' forms lie 4.1 Å apart. A form of it settled lower while its hops were searched.", "r²SCAN": -0.94, "HSE06": -1.06, "DD-PBE0": -1.49, "HSE06, relaxed": -1.09}, {"member": "cell 1, site 165", "note": "Its charges' forms lie 4.9 Å apart. A form of it settled lower while its hops were searched.", "r²SCAN": -1.03, "HSE06": -1.18, "DD-PBE0": -1.62, "HSE06, relaxed": -1.21}, {"member": "cell 2, site 164", "note": "Its charges' forms lie 6.5 Å apart. A form of it settled lower while its hops were searched.", "r²SCAN": -0.93, "HSE06": -1.05, "DD-PBE0": -1.48, "HSE06, relaxed": -1.06}, {"member": "cell 2, site 166", "note": "Its charges' forms lie 7.1 Å apart.", "r²SCAN": -1.13, "HSE06": -1.36, "DD-PBE0": -1.83, "HSE06, relaxed": -1.39}, {"member": "cell 3, site 164", "note": "Its charges' forms lie 4.6 Å apart.", "r²SCAN": -0.99, "HSE06": -1.16, "DD-PBE0": -1.6, "HSE06, relaxed": -1.19}, {"member": "cell 3, site 99", "note": "Its charges' forms lie 3.5 Å apart.", "r²SCAN": -0.88, "HSE06": -1.0, "DD-PBE0": -1.43, "HSE06, relaxed": -1.02}, {"member": "cell 4, site 120", "note": "Its charges' forms lie 7.8 Å apart. A form of it settled lower while its hops were searched.", "r²SCAN": -0.93, "HSE06": -1.11, "DD-PBE0": -1.56, "HSE06, relaxed": -1.15}, {"member": "cell 4, site 93", "note": "Its charges' forms lie 5.5 Å apart.", "r²SCAN": -1.14, "HSE06": -1.25, "DD-PBE0": -1.68, "HSE06, relaxed": -1.29}, {"member": "cell 5, site 73", "note": "Its charges' forms lie 2.3 Å apart.", "r²SCAN": -0.85, "HSE06": -1.03, "DD-PBE0": -1.48, "HSE06, relaxed": -1.06}, {"member": "cell 5, site 87", "note": "Its charges' forms lie 7.7 Å apart.", "r²SCAN": -1.24, "HSE06": -1.41, "DD-PBE0": -1.85, "HSE06, relaxed": -1.44}, {"member": "cell 6, site 160", "note": "Its charges' forms lie 6.9 Å apart.", "r²SCAN": -1.09, "HSE06": -1.19, "DD-PBE0": -1.61}, {"member": "cell 6, site 92", "note": "Its charges' forms lie 2.8 Å apart.", "r²SCAN": -1.34, "HSE06": -1.51, "DD-PBE0": -1.95, "HSE06, relaxed": -1.54}, {"member": "cell 7, site 105", "note": "Its charges' forms lie 5.3 Å apart. A form of it settled lower while its hops were searched.", "r²SCAN": -1.31, "HSE06": -1.49, "DD-PBE0": -1.96, "HSE06, relaxed": -1.52}, {"member": "cell 7, site 131", "note": "Its charges' forms lie 5.0 Å apart.", "r²SCAN": -1.37, "HSE06": -1.57, "DD-PBE0": -2.03, "HSE06, relaxed": -1.6}, {"member": "cell 8, site 115", "note": "Its charges' forms lie 2.5 Å apart.", "r²SCAN": -1.08, "HSE06": -1.19, "DD-PBE0": -1.62, "HSE06, relaxed": -1.21}, {"member": "cell 8, site 95", "note": "Its charges' forms lie 3.9 Å apart.", "r²SCAN": -1.19, "HSE06": -1.35, "DD-PBE0": -1.79, "HSE06, relaxed": -1.38}]}, {"quantity": "the level (0/−1) from the conduction edge, in eV", "methods_and_checks": ["Plane-wave PAW DFT in our DFT code, in periodic amorphous cells of about 72 metal atoms that a learned potential quenched and r²SCAN relaxed. r²SCAN found the structures, and the hybrids are single points there. DD-PBE0 has 1/ε∞ of exact exchange, and HISS is a double range-separated hybrid. Each site is an O that was chosen at random, apart from its cell's others. \"HSE06, relaxed\" is no single point, but has each structure converged again in HSE06. At each charge DFT relaxed starting structures about the site. Where a first round of those gave a form of the wanted sort, with an even number of electrons, a learned potential proposed more. The lowest form of that sort was taken, which needn't be the lowest in the cell. Where hops were searched, it then settled, step by step, into any lower minimum that it reaches with its charge kept, either over less than 0.2 eV or, if that minimum is no hop away, by a way no higher than its lowest hop. The film wasn't annealed about it. At −2 the added O is an oxide ion like the rest, and is taken to be the one that is left over when all O are matched to the perfect film's sites by the least movement. At 0 two O are bonded, as a peroxide. The first starts lay within about 3.5 Å of the chosen O, and were followed wherever they relaxed to. The charge −1, which has one hole within 4.2 Å of the added O, was searched from their forms. A single hole counts as trapped if two atoms have at least 0.45 of its spin in r²SCAN, by Hirshfeld's moments. r²SCAN tends to spread a hole, and to distort the film too little about it. It may find none where a hybrid would, and the hybrids' single points may bind one too weakly. That, or a missed form, would make the correlation energy U too low. So a hole was also relaxed in HSE06 directly, with the metals pushed back from one O near the defect, and the spin set there. It began from r²SCAN's lowest minimum, or from the form with no hole, and r²SCAN's starts may include its result. In \"HSE06, relaxed\", levels and comparisons between sites take the lower of the two forms, unless that hole went over 4.2 Å away. Where it's over 0.1 eV the lower, those comparisons leave out the other methods' values that involve this charge, as a film's means always do. They leave out those values in every method where HSE06's hole didn't stay at the defect, and r²SCAN's lies over 0.2 eV above one that spread or went elsewhere. A formation energy has the Fermi level at the same method's conduction edge, counts O from ½O₂ at rest, and has Kumagai and Oba's correction for a charge's images. A level (q/q′) is the Fermi level at which those charges' lowest forms tie. Unless they say otherwise, levels are counted from the same method's conduction edge in the perfect cell, with its atoms at rest, so a positive one is in the band. The valence edge is that cell's highest filled level, and a level under it means that the holes would rather be in the band. Two charges' forms may lie at different places, and what is calculated from both then includes the energy of that move. A site that has no such form, as one that traps nothing, has no value. At 30 sites of ten such defects in three compositions, r²SCAN's search was repeated with up to twice the starts and other random shakes. Of their 55 forms, 51 kept their energy within 0.05 eV. The other four differed by 0.3 to 0.5 eV (20 to 35% of r²SCAN's mean gap), two each way, so a search can miss a lower form. In cells four times as large, relaxed again in r²SCAN at the lower cutoff and with no new search, 55 formation energies moved by 0.13 eV, and 39 levels by 0.12 (root mean squares; both about 9% of that gap). Those of charged added O, of two holes and of two trapped electrons moved by up to 0.5. At the same structures, 16 r²SCAN levels differed in VASP by 0.04 eV, and 47 formation energies by 0.08 (root mean squares; 3 and 6% of that gap). From each method's conduction edge, 27 two-electron levels of added O, and of N, F or Cl in an O's place, lay on average 0.60 eV higher in r²SCAN than in the RPA with G₀W₀'s edge, and 0.42 higher in HSE06 (20 and 14% of G₀W₀'s gap). DD-PBE0's and HISS's differed from the RPA's by 2 and 4% of it (root mean squares). No energy or level of this defect in an amorphous film was compared with a measurement, so those and their trends with composition are unchecked. We found no sound measured energy of a peroxide of In, Ga or Zn. In crystals, the enthalpies of making Li₂O₂, SrO₂ and BaO₂ from their metals' oxides and O₂ were compared with measured ones, at 298 K and with r²SCAN's harmonic modes. HSE06's were too high by 0.29 eV for each added O (a root mean square; 49% of their size), which misses our bar of 0.2 eV, DD-PBE0's by 49%, HISS's by 41% and r²SCAN's by 27%. HSE06's changes between metals were off by 17% of the measured changes, within our bar of 50%. HSE06's gap of amorphous InGaZnO₄ is 21% under measured ones, and DD-PBE0's and HISS's are 8 to 9% over."], "members": [{"member": "cell 1, site 140", "note": "Its charges' forms lie 4.2 Å apart.", "r²SCAN": -0.64, "HSE06": -0.53, "DD-PBE0": -0.96, "HSE06, relaxed": -0.57}, {"member": "cell 1, site 165", "note": "Its charges' forms lie 5.3 Å apart. A form of it settled lower while its hops were searched.", "r²SCAN": -0.69, "HSE06": -0.66, "DD-PBE0": -1.1, "HSE06, relaxed": -0.72}, {"member": "cell 2, site 164", "note": "Its charges' forms lie 6.1 Å apart.", "r²SCAN": -0.4, "HSE06": -0.29, "DD-PBE0": -0.72, "HSE06, relaxed": -0.32}, {"member": "cell 2, site 166", "note": "Its charges' forms lie 7.1 Å apart.", "r²SCAN": -0.97, "HSE06": -0.89, "DD-PBE0": -1.31, "HSE06, relaxed": -0.96}, {"member": "cell 3, site 164", "note": "Its charges' forms lie 4.4 Å apart.", "r²SCAN": -0.69, "HSE06": -0.64, "DD-PBE0": -1.07, "HSE06, relaxed": -0.68}, {"member": "cell 3, site 99", "note": "Its charges' forms lie 3.1 Å apart.", "r²SCAN": -0.6, "HSE06": -0.48, "DD-PBE0": -0.89, "HSE06, relaxed": -0.51}, {"member": "cell 4, site 120", "note": "Its charges' forms lie 7.8 Å apart.", "r²SCAN": -0.75, "HSE06": -0.69, "DD-PBE0": -1.11, "HSE06, relaxed": -0.75}, {"member": "cell 4, site 93", "note": "Its charges' forms lie 5.5 Å apart.", "r²SCAN": -1.1, "HSE06": -0.89, "DD-PBE0": -1.29, "HSE06, relaxed": -0.97}, {"member": "cell 5, site 73", "note": "Its charges' forms lie 2.3 Å apart.", "r²SCAN": -0.78, "HSE06": -0.72, "DD-PBE0": -1.15, "HSE06, relaxed": -0.74}, {"member": "cell 5, site 87", "note": "Its charges' forms lie 7.9 Å apart.", "r²SCAN": -1.56, "HSE06": -1.48, "DD-PBE0": -1.88, "HSE06, relaxed": -1.51}, {"member": "cell 6, site 160", "note": "Its charges' forms lie 7.0 Å apart.", "r²SCAN": -1.21, "HSE06": -1.12, "DD-PBE0": -1.55, "HSE06, relaxed": -1.16}, {"member": "cell 6, site 92", "note": "Its charges' forms lie 2.8 Å apart.", "r²SCAN": -1.52, "HSE06": -1.5, "DD-PBE0": -1.94, "HSE06, relaxed": -1.53}, {"member": "cell 7, site 105", "note": "Its charges' forms lie 5.4 Å apart.", "r²SCAN": -1.14, "HSE06": -1.14, "DD-PBE0": -1.61, "HSE06, relaxed": -1.16}, {"member": "cell 7, site 131", "note": "Its charges' forms lie 5.1 Å apart.", "HSE06, relaxed": -0.98}, {"member": "cell 8, site 115", "note": "Its charges' forms lie 2.4 Å apart.", "r²SCAN": -1.01, "HSE06": -0.86, "DD-PBE0": -1.28, "HSE06, relaxed": -0.89}, {"member": "cell 8, site 95", "note": "Its charges' forms lie 3.9 Å apart.", "r²SCAN": -1.24, "HSE06": -1.19, "DD-PBE0": -1.63, "HSE06, relaxed": -1.23}], "agreement": {"margin": 0.05, "all methods": {"on_each_member's_sign": {"agree": 15, "disagree": 0}, "on_each_pair's_order": {"agree": 82, "disagree": 3, "too_close_to_tell": 20}}, "r²SCAN against HSE06, relaxed": {"on_each_member's_sign": {"agree": 15, "disagree": 0}, "on_each_pair's_order": {"agree": 92, "disagree": 0, "too_close_to_tell": 13}, "mean_difference": -0.04, "mean_absolute_difference_as_percent_of_the_mean_size": 5.3, "mean_absolute_difference_in_changes_between_members_as_percent_of_their_mean_size": 14.2}, "HSE06 against HSE06, relaxed": {"on_each_member's_sign": {"agree": 15, "disagree": 0}, "on_each_pair's_order": {"agree": 93, "disagree": 0, "too_close_to_tell": 12}, "mean_difference": 0.0413, "mean_absolute_difference_as_percent_of_the_mean_size": 4.5, "mean_absolute_difference_in_changes_between_members_as_percent_of_their_mean_size": 4.8}, "DD-PBE0 against HSE06, relaxed": {"on_each_member's_sign": {"agree": 15, "disagree": 0}, "on_each_pair's_order": {"agree": 94, "disagree": 0, "too_close_to_tell": 11}, "mean_difference": -0.386, "mean_absolute_difference_as_percent_of_the_mean_size": 42.3, "mean_absolute_difference_in_changes_between_members_as_percent_of_their_mean_size": 7.9}}}, {"quantity": "the level (−1/−2) from the conduction edge, in eV", "methods_and_checks": ["Plane-wave PAW DFT in our DFT code, in periodic amorphous cells of about 72 metal atoms that a learned potential quenched and r²SCAN relaxed. r²SCAN found the structures, and the hybrids are single points there. DD-PBE0 has 1/ε∞ of exact exchange, and HISS is a double range-separated hybrid. Each site is an O that was chosen at random, apart from its cell's others. \"HSE06, relaxed\" is no single point, but has each structure converged again in HSE06. At each charge DFT relaxed starting structures about the site. Where a first round of those gave a form of the wanted sort, with an even number of electrons, a learned potential proposed more. The lowest form of that sort was taken, which needn't be the lowest in the cell. Where hops were searched, it then settled, step by step, into any lower minimum that it reaches with its charge kept, either over less than 0.2 eV or, if that minimum is no hop away, by a way no higher than its lowest hop. The film wasn't annealed about it. At −2 the added O is an oxide ion like the rest, and is taken to be the one that is left over when all O are matched to the perfect film's sites by the least movement. At 0 two O are bonded, as a peroxide. The first starts lay within about 3.5 Å of the chosen O, and were followed wherever they relaxed to. The charge −1, which has one hole within 4.2 Å of the added O, was searched from their forms. A single hole counts as trapped if two atoms have at least 0.45 of its spin in r²SCAN, by Hirshfeld's moments. r²SCAN tends to spread a hole, and to distort the film too little about it. It may find none where a hybrid would, and the hybrids' single points may bind one too weakly. That, or a missed form, would make the correlation energy U too low. So a hole was also relaxed in HSE06 directly, with the metals pushed back from one O near the defect, and the spin set there. It began from r²SCAN's lowest minimum, or from the form with no hole, and r²SCAN's starts may include its result. In \"HSE06, relaxed\", levels and comparisons between sites take the lower of the two forms, unless that hole went over 4.2 Å away. Where it's over 0.1 eV the lower, those comparisons leave out the other methods' values that involve this charge, as a film's means always do. They leave out those values in every method where HSE06's hole didn't stay at the defect, and r²SCAN's lies over 0.2 eV above one that spread or went elsewhere. A formation energy has the Fermi level at the same method's conduction edge, counts O from ½O₂ at rest, and has Kumagai and Oba's correction for a charge's images. A level (q/q′) is the Fermi level at which those charges' lowest forms tie. Unless they say otherwise, levels are counted from the same method's conduction edge in the perfect cell, with its atoms at rest, so a positive one is in the band. The valence edge is that cell's highest filled level, and a level under it means that the holes would rather be in the band. Two charges' forms may lie at different places, and what is calculated from both then includes the energy of that move. A site that has no such form, as one that traps nothing, has no value. At 30 sites of ten such defects in three compositions, r²SCAN's search was repeated with up to twice the starts and other random shakes. Of their 55 forms, 51 kept their energy within 0.05 eV. The other four differed by 0.3 to 0.5 eV (20 to 35% of r²SCAN's mean gap), two each way, so a search can miss a lower form. In cells four times as large, relaxed again in r²SCAN at the lower cutoff and with no new search, 55 formation energies moved by 0.13 eV, and 39 levels by 0.12 (root mean squares; both about 9% of that gap). Those of charged added O, of two holes and of two trapped electrons moved by up to 0.5. At the same structures, 16 r²SCAN levels differed in VASP by 0.04 eV, and 47 formation energies by 0.08 (root mean squares; 3 and 6% of that gap). From each method's conduction edge, 27 two-electron levels of added O, and of N, F or Cl in an O's place, lay on average 0.60 eV higher in r²SCAN than in the RPA with G₀W₀'s edge, and 0.42 higher in HSE06 (20 and 14% of G₀W₀'s gap). DD-PBE0's and HISS's differed from the RPA's by 2 and 4% of it (root mean squares). No energy or level of this defect in an amorphous film was compared with a measurement, so those and their trends with composition are unchecked. We found no sound measured energy of a peroxide of In, Ga or Zn. In crystals, the enthalpies of making Li₂O₂, SrO₂ and BaO₂ from their metals' oxides and O₂ were compared with measured ones, at 298 K and with r²SCAN's harmonic modes. HSE06's were too high by 0.29 eV for each added O (a root mean square; 49% of their size), which misses our bar of 0.2 eV, DD-PBE0's by 49%, HISS's by 41% and r²SCAN's by 27%. HSE06's changes between metals were off by 17% of the measured changes, within our bar of 50%. HSE06's gap of amorphous InGaZnO₄ is 21% under measured ones, and DD-PBE0's and HISS's are 8 to 9% over."], "members": [{"member": "cell 1, site 140", "note": "A form of it settled lower while its hops were searched.", "r²SCAN": -1.23, "HSE06": -1.59, "DD-PBE0": -2.03, "HSE06, relaxed": -1.61}, {"member": "cell 1, site 165", "r²SCAN": -1.38, "HSE06": -1.7, "DD-PBE0": -2.14, "HSE06, relaxed": -1.7}, {"member": "cell 2, site 164", "note": "A form of it settled lower while its hops were searched.", "r²SCAN": -1.46, "HSE06": -1.8, "DD-PBE0": -2.23, "HSE06, relaxed": -1.81}, {"member": "cell 2, site 166", "r²SCAN": -1.28, "HSE06": -1.82, "DD-PBE0": -2.34, "HSE06, relaxed": -1.83}, {"member": "cell 3, site 164", "r²SCAN": -1.29, "HSE06": -1.68, "DD-PBE0": -2.13, "HSE06, relaxed": -1.7}, {"member": "cell 3, site 99", "r²SCAN": -1.15, "HSE06": -1.51, "DD-PBE0": -1.96, "HSE06, relaxed": -1.54}, {"member": "cell 4, site 120", "note": "A form of it settled lower while its hops were searched.", "r²SCAN": -1.11, "HSE06": -1.53, "DD-PBE0": -2.0, "HSE06, relaxed": -1.55}, {"member": "cell 4, site 93", "r²SCAN": -1.18, "HSE06": -1.61, "DD-PBE0": -2.07, "HSE06, relaxed": -1.61}, {"member": "cell 5, site 73", "r²SCAN": -0.92, "HSE06": -1.34, "DD-PBE0": -1.82, "HSE06, relaxed": -1.38}, {"member": "cell 5, site 87", "r²SCAN": -0.92, "HSE06": -1.34, "DD-PBE0": -1.82, "HSE06, relaxed": -1.38}, {"member": "cell 6, site 160", "r²SCAN": -0.98, "HSE06": -1.26, "DD-PBE0": -1.67, "HSE06, relaxed": -1.28}, {"member": "cell 6, site 92", "r²SCAN": -1.16, "HSE06": -1.52, "DD-PBE0": -1.96, "HSE06, relaxed": -1.55}, {"member": "cell 7, site 105", "note": "A form of it settled lower while its hops were searched.", "r²SCAN": -1.48, "HSE06": -1.85, "DD-PBE0": -2.31, "HSE06, relaxed": -1.89}, {"member": "cell 7, site 131", "HSE06, relaxed": -2.23}, {"member": "cell 8, site 115", "r²SCAN": -1.14, "HSE06": -1.52, "DD-PBE0": -1.96, "HSE06, relaxed": -1.52}, {"member": "cell 8, site 95", "r²SCAN": -1.14, "HSE06": -1.51, "DD-PBE0": -1.95, "HSE06, relaxed": -1.52}], "agreement": {"margin": 0.05, "all methods": {"on_each_member's_sign": {"agree": 15, "disagree": 0}, "on_each_pair's_order": {"agree": 69, "disagree": 5, "too_close_to_tell": 31}}, "r²SCAN against HSE06, relaxed": {"on_each_member's_sign": {"agree": 15, "disagree": 0}, "on_each_pair's_order": {"agree": 81, "disagree": 3, "too_close_to_tell": 21}, "mean_difference": 0.403, "mean_absolute_difference_as_percent_of_the_mean_size": 25.3, "mean_absolute_difference_in_changes_between_members_as_percent_of_their_mean_size": 34.1}, "HSE06 against HSE06, relaxed": {"on_each_member's_sign": {"agree": 15, "disagree": 0}, "on_each_pair's_order": {"agree": 89, "disagree": 0, "too_close_to_tell": 16}, "mean_difference": 0.0193, "mean_absolute_difference_as_percent_of_the_mean_size": 1.2, "mean_absolute_difference_in_changes_between_members_as_percent_of_their_mean_size": 8.3}, "DD-PBE0 against HSE06, relaxed": {"on_each_member's_sign": {"agree": 15, "disagree": 0}, "on_each_pair's_order": {"agree": 89, "disagree": 0, "too_close_to_tell": 16}, "mean_difference": -0.435, "mean_absolute_difference_as_percent_of_the_mean_size": 27.3, "mean_absolute_difference_in_changes_between_members_as_percent_of_their_mean_size": 14.0}}}, {"quantity": "the level (0/−2) over the valence edge, in eV", "methods_and_checks": ["Plane-wave PAW DFT in our DFT code, in periodic amorphous cells of about 72 metal atoms that a learned potential quenched and r²SCAN relaxed. r²SCAN found the structures, and the hybrids are single points there. DD-PBE0 has 1/ε∞ of exact exchange, and HISS is a double range-separated hybrid. Each site is an O that was chosen at random, apart from its cell's others. \"HSE06, relaxed\" is no single point, but has each structure converged again in HSE06. At each charge DFT relaxed starting structures about the site. Where a first round of those gave a form of the wanted sort, with an even number of electrons, a learned potential proposed more. The lowest form of that sort was taken, which needn't be the lowest in the cell. Where hops were searched, it then settled, step by step, into any lower minimum that it reaches with its charge kept, either over less than 0.2 eV or, if that minimum is no hop away, by a way no higher than its lowest hop. The film wasn't annealed about it. At −2 the added O is an oxide ion like the rest, and is taken to be the one that is left over when all O are matched to the perfect film's sites by the least movement. At 0 two O are bonded, as a peroxide. The first starts lay within about 3.5 Å of the chosen O, and were followed wherever they relaxed to. The charge −1, which has one hole within 4.2 Å of the added O, was searched from their forms. A single hole counts as trapped if two atoms have at least 0.45 of its spin in r²SCAN, by Hirshfeld's moments. r²SCAN tends to spread a hole, and to distort the film too little about it. It may find none where a hybrid would, and the hybrids' single points may bind one too weakly. That, or a missed form, would make the correlation energy U too low. So a hole was also relaxed in HSE06 directly, with the metals pushed back from one O near the defect, and the spin set there. It began from r²SCAN's lowest minimum, or from the form with no hole, and r²SCAN's starts may include its result. In \"HSE06, relaxed\", levels and comparisons between sites take the lower of the two forms, unless that hole went over 4.2 Å away. Where it's over 0.1 eV the lower, those comparisons leave out the other methods' values that involve this charge, as a film's means always do. They leave out those values in every method where HSE06's hole didn't stay at the defect, and r²SCAN's lies over 0.2 eV above one that spread or went elsewhere. A formation energy has the Fermi level at the same method's conduction edge, counts O from ½O₂ at rest, and has Kumagai and Oba's correction for a charge's images. A level (q/q′) is the Fermi level at which those charges' lowest forms tie. Unless they say otherwise, levels are counted from the same method's conduction edge in the perfect cell, with its atoms at rest, so a positive one is in the band. The valence edge is that cell's highest filled level, and a level under it means that the holes would rather be in the band. Two charges' forms may lie at different places, and what is calculated from both then includes the energy of that move. A site that has no such form, as one that traps nothing, has no value. At 30 sites of ten such defects in three compositions, r²SCAN's search was repeated with up to twice the starts and other random shakes. Of their 55 forms, 51 kept their energy within 0.05 eV. The other four differed by 0.3 to 0.5 eV (20 to 35% of r²SCAN's mean gap), two each way, so a search can miss a lower form. In cells four times as large, relaxed again in r²SCAN at the lower cutoff and with no new search, 55 formation energies moved by 0.13 eV, and 39 levels by 0.12 (root mean squares; both about 9% of that gap). Those of charged added O, of two holes and of two trapped electrons moved by up to 0.5. At the same structures, 16 r²SCAN levels differed in VASP by 0.04 eV, and 47 formation energies by 0.08 (root mean squares; 3 and 6% of that gap). From each method's conduction edge, 27 two-electron levels of added O, and of N, F or Cl in an O's place, lay on average 0.60 eV higher in r²SCAN than in the RPA with G₀W₀'s edge, and 0.42 higher in HSE06 (20 and 14% of G₀W₀'s gap). DD-PBE0's and HISS's differed from the RPA's by 2 and 4% of it (root mean squares). No energy or level of this defect in an amorphous film was compared with a measurement, so those and their trends with composition are unchecked. We found no sound measured energy of a peroxide of In, Ga or Zn. In crystals, the enthalpies of making Li₂O₂, SrO₂ and BaO₂ from their metals' oxides and O₂ were compared with measured ones, at 298 K and with r²SCAN's harmonic modes. HSE06's were too high by 0.29 eV for each added O (a root mean square; 49% of their size), which misses our bar of 0.2 eV, DD-PBE0's by 49%, HISS's by 41% and r²SCAN's by 27%. HSE06's changes between metals were off by 17% of the measured changes, within our bar of 50%. HSE06's gap of amorphous InGaZnO₄ is 21% under measured ones, and DD-PBE0's and HISS's are 8 to 9% over."], "members": [{"member": "cell 1, site 140", "note": "Its charges' forms lie 4.1 Å apart. A form of it settled lower while its hops were searched.", "r²SCAN": 0.78, "HSE06": 1.7, "DD-PBE0": 2.3, "HSE06, relaxed": 1.76}, {"member": "cell 1, site 165", "note": "Its charges' forms lie 4.9 Å apart. A form of it settled lower while its hops were searched.", "r²SCAN": 0.68, "HSE06": 1.59, "DD-PBE0": 2.17, "HSE06, relaxed": 1.65}, {"member": "cell 2, site 164", "note": "Its charges' forms lie 6.5 Å apart. A form of it settled lower while its hops were searched.", "r²SCAN": 1.06, "HSE06": 2.01, "DD-PBE0": 2.61, "HSE06, relaxed": 2.02}, {"member": "cell 2, site 166", "note": "Its charges' forms lie 7.1 Å apart.", "r²SCAN": 0.86, "HSE06": 1.69, "DD-PBE0": 2.25, "HSE06, relaxed": 1.69}, {"member": "cell 3, site 164", "note": "Its charges' forms lie 4.6 Å apart.", "r²SCAN": 0.88, "HSE06": 1.8, "DD-PBE0": 2.4, "HSE06, relaxed": 1.84}, {"member": "cell 3, site 99", "note": "Its charges' forms lie 3.5 Å apart.", "r²SCAN": 1.0, "HSE06": 1.96, "DD-PBE0": 2.57, "HSE06, relaxed": 2.0}, {"member": "cell 4, site 120", "note": "Its charges' forms lie 7.8 Å apart. A form of it settled lower while its hops were searched.", "r²SCAN": 0.93, "HSE06": 1.85, "DD-PBE0": 2.44, "HSE06, relaxed": 1.86}, {"member": "cell 4, site 93", "note": "Its charges' forms lie 5.5 Å apart.", "r²SCAN": 0.72, "HSE06": 1.71, "DD-PBE0": 2.32, "HSE06, relaxed": 1.72}, {"member": "cell 5, site 73", "note": "Its charges' forms lie 2.3 Å apart.", "r²SCAN": 0.98, "HSE06": 1.86, "DD-PBE0": 2.44, "HSE06, relaxed": 1.88}, {"member": "cell 5, site 87", "note": "Its charges' forms lie 7.7 Å apart.", "r²SCAN": 0.59, "HSE06": 1.48, "DD-PBE0": 2.07, "HSE06, relaxed": 1.49}, {"member": "cell 6, site 160", "note": "Its charges' forms lie 6.9 Å apart.", "r²SCAN": 0.89, "HSE06": 1.84, "DD-PBE0": 2.45, "HSE06, relaxed": 1.87}, {"member": "cell 6, site 92", "note": "Its charges' forms lie 2.8 Å apart.", "r²SCAN": 0.64, "HSE06": 1.52, "DD-PBE0": 2.11, "HSE06, relaxed": 1.55}, {"member": "cell 7, site 105", "note": "Its charges' forms lie 5.3 Å apart. A form of it settled lower while its hops were searched.", "r²SCAN": 0.46, "HSE06": 1.37, "DD-PBE0": 1.95, "HSE06, relaxed": 1.38}, {"member": "cell 7, site 131", "note": "Its charges' forms lie 5.0 Å apart.", "r²SCAN": 0.4, "HSE06": 1.29, "DD-PBE0": 1.87, "HSE06, relaxed": 1.3}, {"member": "cell 8, site 115", "note": "Its charges' forms lie 2.5 Å apart.", "r²SCAN": 0.67, "HSE06": 1.62, "DD-PBE0": 2.23, "HSE06, relaxed": 1.64}, {"member": "cell 8, site 95", "note": "Its charges' forms lie 3.9 Å apart.", "r²SCAN": 0.55, "HSE06": 1.45, "DD-PBE0": 2.05, "HSE06, relaxed": 1.47}], "agreement": {"margin": 0.05, "all methods": {"on_each_member's_sign": {"agree": 16, "disagree": 0}, "on_each_pair's_order": {"agree": 92, "disagree": 5, "too_close_to_tell": 23}}, "HSE06 against r²SCAN": {"on_each_member's_sign": {"agree": 16, "disagree": 0}, "on_each_pair's_order": {"agree": 101, "disagree": 0, "too_close_to_tell": 19}, "mean_difference": 0.916, "mean_absolute_difference_as_percent_of_the_mean_size": 121.2, "mean_absolute_difference_in_changes_between_members_as_percent_of_their_mean_size": 18.9}, "DD-PBE0 against r²SCAN": {"on_each_member's_sign": {"agree": 16, "disagree": 0}, "on_each_pair's_order": {"agree": 99, "disagree": 1, "too_close_to_tell": 20}, "mean_difference": 1.51, "mean_absolute_difference_as_percent_of_the_mean_size": 199.7, "mean_absolute_difference_in_changes_between_members_as_percent_of_their_mean_size": 25.3}, "HSE06, relaxed against r²SCAN": {"on_each_member's_sign": {"agree": 16, "disagree": 0}, "on_each_pair's_order": {"agree": 98, "disagree": 1, "too_close_to_tell": 21}, "mean_difference": 0.939, "mean_absolute_difference_as_percent_of_the_mean_size": 124.3, "mean_absolute_difference_in_changes_between_members_as_percent_of_their_mean_size": 22.3}}}, {"quantity": "the level (0/−1) over the valence edge, in eV", "methods_and_checks": ["Plane-wave PAW DFT in our DFT code, in periodic amorphous cells of about 72 metal atoms that a learned potential quenched and r²SCAN relaxed. r²SCAN found the structures, and the hybrids are single points there. DD-PBE0 has 1/ε∞ of exact exchange, and HISS is a double range-separated hybrid. Each site is an O that was chosen at random, apart from its cell's others. \"HSE06, relaxed\" is no single point, but has each structure converged again in HSE06. At each charge DFT relaxed starting structures about the site. Where a first round of those gave a form of the wanted sort, with an even number of electrons, a learned potential proposed more. The lowest form of that sort was taken, which needn't be the lowest in the cell. Where hops were searched, it then settled, step by step, into any lower minimum that it reaches with its charge kept, either over less than 0.2 eV or, if that minimum is no hop away, by a way no higher than its lowest hop. The film wasn't annealed about it. At −2 the added O is an oxide ion like the rest, and is taken to be the one that is left over when all O are matched to the perfect film's sites by the least movement. At 0 two O are bonded, as a peroxide. The first starts lay within about 3.5 Å of the chosen O, and were followed wherever they relaxed to. The charge −1, which has one hole within 4.2 Å of the added O, was searched from their forms. A single hole counts as trapped if two atoms have at least 0.45 of its spin in r²SCAN, by Hirshfeld's moments. r²SCAN tends to spread a hole, and to distort the film too little about it. It may find none where a hybrid would, and the hybrids' single points may bind one too weakly. That, or a missed form, would make the correlation energy U too low. So a hole was also relaxed in HSE06 directly, with the metals pushed back from one O near the defect, and the spin set there. It began from r²SCAN's lowest minimum, or from the form with no hole, and r²SCAN's starts may include its result. In \"HSE06, relaxed\", levels and comparisons between sites take the lower of the two forms, unless that hole went over 4.2 Å away. Where it's over 0.1 eV the lower, those comparisons leave out the other methods' values that involve this charge, as a film's means always do. They leave out those values in every method where HSE06's hole didn't stay at the defect, and r²SCAN's lies over 0.2 eV above one that spread or went elsewhere. A formation energy has the Fermi level at the same method's conduction edge, counts O from ½O₂ at rest, and has Kumagai and Oba's correction for a charge's images. A level (q/q′) is the Fermi level at which those charges' lowest forms tie. Unless they say otherwise, levels are counted from the same method's conduction edge in the perfect cell, with its atoms at rest, so a positive one is in the band. The valence edge is that cell's highest filled level, and a level under it means that the holes would rather be in the band. Two charges' forms may lie at different places, and what is calculated from both then includes the energy of that move. A site that has no such form, as one that traps nothing, has no value. At 30 sites of ten such defects in three compositions, r²SCAN's search was repeated with up to twice the starts and other random shakes. Of their 55 forms, 51 kept their energy within 0.05 eV. The other four differed by 0.3 to 0.5 eV (20 to 35% of r²SCAN's mean gap), two each way, so a search can miss a lower form. In cells four times as large, relaxed again in r²SCAN at the lower cutoff and with no new search, 55 formation energies moved by 0.13 eV, and 39 levels by 0.12 (root mean squares; both about 9% of that gap). Those of charged added O, of two holes and of two trapped electrons moved by up to 0.5. At the same structures, 16 r²SCAN levels differed in VASP by 0.04 eV, and 47 formation energies by 0.08 (root mean squares; 3 and 6% of that gap). From each method's conduction edge, 27 two-electron levels of added O, and of N, F or Cl in an O's place, lay on average 0.60 eV higher in r²SCAN than in the RPA with G₀W₀'s edge, and 0.42 higher in HSE06 (20 and 14% of G₀W₀'s gap). DD-PBE0's and HISS's differed from the RPA's by 2 and 4% of it (root mean squares). No energy or level of this defect in an amorphous film was compared with a measurement, so those and their trends with composition are unchecked. We found no sound measured energy of a peroxide of In, Ga or Zn. In crystals, the enthalpies of making Li₂O₂, SrO₂ and BaO₂ from their metals' oxides and O₂ were compared with measured ones, at 298 K and with r²SCAN's harmonic modes. HSE06's were too high by 0.29 eV for each added O (a root mean square; 49% of their size), which misses our bar of 0.2 eV, DD-PBE0's by 49%, HISS's by 41% and r²SCAN's by 27%. HSE06's changes between metals were off by 17% of the measured changes, within our bar of 50%. HSE06's gap of amorphous InGaZnO₄ is 21% under measured ones, and DD-PBE0's and HISS's are 8 to 9% over."], "members": [{"member": "cell 1, site 140", "note": "Its charges' forms lie 4.2 Å apart.", "r²SCAN": 1.07, "HSE06": 2.23, "DD-PBE0": 2.84, "HSE06, relaxed": 2.28}, {"member": "cell 1, site 165", "note": "Its charges' forms lie 5.3 Å apart. A form of it settled lower while its hops were searched.", "r²SCAN": 1.03, "HSE06": 2.11, "DD-PBE0": 2.69, "HSE06, relaxed": 2.13}, {"member": "cell 2, site 164", "note": "Its charges' forms lie 6.1 Å apart.", "r²SCAN": 1.59, "HSE06": 2.76, "DD-PBE0": 3.36, "HSE06, relaxed": 2.77}, {"member": "cell 2, site 166", "note": "Its charges' forms lie 7.1 Å apart.", "r²SCAN": 1.02, "HSE06": 2.16, "DD-PBE0": 2.77, "HSE06, relaxed": 2.12}, {"member": "cell 3, site 164", "note": "Its charges' forms lie 4.4 Å apart.", "r²SCAN": 1.18, "HSE06": 2.32, "DD-PBE0": 2.93, "HSE06, relaxed": 2.35}, {"member": "cell 3, site 99", "note": "Its charges' forms lie 3.1 Å apart.", "r²SCAN": 1.27, "HSE06": 2.48, "DD-PBE0": 3.1, "HSE06, relaxed": 2.52}, {"member": "cell 4, site 120", "note": "Its charges' forms lie 7.8 Å apart.", "r²SCAN": 1.11, "HSE06": 2.27, "DD-PBE0": 2.89, "HSE06, relaxed": 2.26}, {"member": "cell 4, site 93", "note": "Its charges' forms lie 5.5 Å apart.", "r²SCAN": 0.77, "HSE06": 2.07, "DD-PBE0": 2.71, "HSE06, relaxed": 2.04}, {"member": "cell 5, site 73", "note": "Its charges' forms lie 2.3 Å apart.", "r²SCAN": 1.04, "HSE06": 2.16, "DD-PBE0": 2.77, "HSE06, relaxed": 2.2}, {"member": "cell 5, site 87", "note": "Its charges' forms lie 7.9 Å apart.", "r²SCAN": 0.27, "HSE06": 1.41, "DD-PBE0": 2.04, "HSE06, relaxed": 1.43}, {"member": "cell 6, site 160", "note": "Its charges' forms lie 7.0 Å apart.", "r²SCAN": 0.77, "HSE06": 1.91, "DD-PBE0": 2.51, "HSE06, relaxed": 1.93}, {"member": "cell 6, site 92", "note": "Its charges' forms lie 2.8 Å apart.", "r²SCAN": 0.46, "HSE06": 1.53, "DD-PBE0": 2.12, "HSE06, relaxed": 1.56}, {"member": "cell 7, site 105", "note": "Its charges' forms lie 5.4 Å apart.", "r²SCAN": 0.63, "HSE06": 1.73, "DD-PBE0": 2.3, "HSE06, relaxed": 1.75}, {"member": "cell 7, site 131", "note": "Its charges' forms lie 5.1 Å apart.", "HSE06, relaxed": 1.93}, {"member": "cell 8, site 115", "note": "Its charges' forms lie 2.4 Å apart.", "r²SCAN": 0.73, "HSE06": 1.95, "DD-PBE0": 2.57, "HSE06, relaxed": 1.95}, {"member": "cell 8, site 95", "note": "Its charges' forms lie 3.9 Å apart.", "r²SCAN": 0.5, "HSE06": 1.61, "DD-PBE0": 2.21, "HSE06, relaxed": 1.61}], "agreement": {"margin": 0.05, "all methods": {"on_each_member's_sign": {"agree": 15, "disagree": 0}, "on_each_pair's_order": {"agree": 82, "disagree": 3, "too_close_to_tell": 20}}, "r²SCAN against HSE06, relaxed": {"on_each_member's_sign": {"agree": 15, "disagree": 0}, "on_each_pair's_order": {"agree": 94, "disagree": 0, "too_close_to_tell": 11}, "mean_difference": -1.16, "mean_absolute_difference_as_percent_of_the_mean_size": 56.5, "mean_absolute_difference_in_changes_between_members_as_percent_of_their_mean_size": 14.7}, "HSE06 against HSE06, relaxed": {"on_each_member's_sign": {"agree": 15, "disagree": 0}, "on_each_pair's_order": {"agree": 97, "disagree": 0, "too_close_to_tell": 8}, "mean_difference": -0.0133, "mean_absolute_difference_as_percent_of_the_mean_size": 1.2, "mean_absolute_difference_in_changes_between_members_as_percent_of_their_mean_size": 6.8}, "DD-PBE0 against HSE06, relaxed": {"on_each_member's_sign": {"agree": 15, "disagree": 0}, "on_each_pair's_order": {"agree": 98, "disagree": 0, "too_close_to_tell": 7}, "mean_difference": 0.594, "mean_absolute_difference_as_percent_of_the_mean_size": 28.8, "mean_absolute_difference_in_changes_between_members_as_percent_of_their_mean_size": 9.5}}}, {"quantity": "the level (−1/−2) over the valence edge, in eV", "methods_and_checks": ["Plane-wave PAW DFT in our DFT code, in periodic amorphous cells of about 72 metal atoms that a learned potential quenched and r²SCAN relaxed. r²SCAN found the structures, and the hybrids are single points there. DD-PBE0 has 1/ε∞ of exact exchange, and HISS is a double range-separated hybrid. Each site is an O that was chosen at random, apart from its cell's others. \"HSE06, relaxed\" is no single point, but has each structure converged again in HSE06. At each charge DFT relaxed starting structures about the site. Where a first round of those gave a form of the wanted sort, with an even number of electrons, a learned potential proposed more. The lowest form of that sort was taken, which needn't be the lowest in the cell. Where hops were searched, it then settled, step by step, into any lower minimum that it reaches with its charge kept, either over less than 0.2 eV or, if that minimum is no hop away, by a way no higher than its lowest hop. The film wasn't annealed about it. At −2 the added O is an oxide ion like the rest, and is taken to be the one that is left over when all O are matched to the perfect film's sites by the least movement. At 0 two O are bonded, as a peroxide. The first starts lay within about 3.5 Å of the chosen O, and were followed wherever they relaxed to. The charge −1, which has one hole within 4.2 Å of the added O, was searched from their forms. A single hole counts as trapped if two atoms have at least 0.45 of its spin in r²SCAN, by Hirshfeld's moments. r²SCAN tends to spread a hole, and to distort the film too little about it. It may find none where a hybrid would, and the hybrids' single points may bind one too weakly. That, or a missed form, would make the correlation energy U too low. So a hole was also relaxed in HSE06 directly, with the metals pushed back from one O near the defect, and the spin set there. It began from r²SCAN's lowest minimum, or from the form with no hole, and r²SCAN's starts may include its result. In \"HSE06, relaxed\", levels and comparisons between sites take the lower of the two forms, unless that hole went over 4.2 Å away. Where it's over 0.1 eV the lower, those comparisons leave out the other methods' values that involve this charge, as a film's means always do. They leave out those values in every method where HSE06's hole didn't stay at the defect, and r²SCAN's lies over 0.2 eV above one that spread or went elsewhere. A formation energy has the Fermi level at the same method's conduction edge, counts O from ½O₂ at rest, and has Kumagai and Oba's correction for a charge's images. A level (q/q′) is the Fermi level at which those charges' lowest forms tie. Unless they say otherwise, levels are counted from the same method's conduction edge in the perfect cell, with its atoms at rest, so a positive one is in the band. The valence edge is that cell's highest filled level, and a level under it means that the holes would rather be in the band. Two charges' forms may lie at different places, and what is calculated from both then includes the energy of that move. A site that has no such form, as one that traps nothing, has no value. At 30 sites of ten such defects in three compositions, r²SCAN's search was repeated with up to twice the starts and other random shakes. Of their 55 forms, 51 kept their energy within 0.05 eV. The other four differed by 0.3 to 0.5 eV (20 to 35% of r²SCAN's mean gap), two each way, so a search can miss a lower form. In cells four times as large, relaxed again in r²SCAN at the lower cutoff and with no new search, 55 formation energies moved by 0.13 eV, and 39 levels by 0.12 (root mean squares; both about 9% of that gap). Those of charged added O, of two holes and of two trapped electrons moved by up to 0.5. At the same structures, 16 r²SCAN levels differed in VASP by 0.04 eV, and 47 formation energies by 0.08 (root mean squares; 3 and 6% of that gap). From each method's conduction edge, 27 two-electron levels of added O, and of N, F or Cl in an O's place, lay on average 0.60 eV higher in r²SCAN than in the RPA with G₀W₀'s edge, and 0.42 higher in HSE06 (20 and 14% of G₀W₀'s gap). DD-PBE0's and HISS's differed from the RPA's by 2 and 4% of it (root mean squares). No energy or level of this defect in an amorphous film was compared with a measurement, so those and their trends with composition are unchecked. We found no sound measured energy of a peroxide of In, Ga or Zn. In crystals, the enthalpies of making Li₂O₂, SrO₂ and BaO₂ from their metals' oxides and O₂ were compared with measured ones, at 298 K and with r²SCAN's harmonic modes. HSE06's were too high by 0.29 eV for each added O (a root mean square; 49% of their size), which misses our bar of 0.2 eV, DD-PBE0's by 49%, HISS's by 41% and r²SCAN's by 27%. HSE06's changes between metals were off by 17% of the measured changes, within our bar of 50%. HSE06's gap of amorphous InGaZnO₄ is 21% under measured ones, and DD-PBE0's and HISS's are 8 to 9% over."], "members": [{"member": "cell 1, site 140", "note": "A form of it settled lower while its hops were searched.", "r²SCAN": 0.48, "HSE06": 1.17, "DD-PBE0": 1.76, "HSE06, relaxed": 1.24}, {"member": "cell 1, site 165", "r²SCAN": 0.34, "HSE06": 1.07, "DD-PBE0": 1.66, "HSE06, relaxed": 1.16}, {"member": "cell 2, site 164", "note": "A form of it settled lower while its hops were searched.", "r²SCAN": 0.53, "HSE06": 1.25, "DD-PBE0": 1.85, "HSE06, relaxed": 1.28}, {"member": "cell 2, site 166", "r²SCAN": 0.71, "HSE06": 1.23, "DD-PBE0": 1.74, "HSE06, relaxed": 1.26}, {"member": "cell 3, site 164", "r²SCAN": 0.58, "HSE06": 1.28, "DD-PBE0": 1.87, "HSE06, relaxed": 1.33}, {"member": "cell 3, site 99", "r²SCAN": 0.73, "HSE06": 1.45, "DD-PBE0": 2.03, "HSE06, relaxed": 1.49}, {"member": "cell 4, site 120", "note": "A form of it settled lower while its hops were searched.", "r²SCAN": 0.76, "HSE06": 1.43, "DD-PBE0": 2.0, "HSE06, relaxed": 1.46}, {"member": "cell 4, site 93", "r²SCAN": 0.68, "HSE06": 1.35, "DD-PBE0": 1.93, "HSE06, relaxed": 1.39}, {"member": "cell 5, site 73", "r²SCAN": 0.91, "HSE06": 1.55, "DD-PBE0": 2.11, "HSE06, relaxed": 1.55}, {"member": "cell 5, site 87", "r²SCAN": 0.91, "HSE06": 1.55, "DD-PBE0": 2.1, "HSE06, relaxed": 1.55}, {"member": "cell 6, site 160", "r²SCAN": 1.0, "HSE06": 1.77, "DD-PBE0": 2.39, "HSE06, relaxed": 1.81}, {"member": "cell 6, site 92", "r²SCAN": 0.82, "HSE06": 1.52, "DD-PBE0": 2.1, "HSE06, relaxed": 1.54}, {"member": "cell 7, site 105", "note": "A form of it settled lower while its hops were searched.", "r²SCAN": 0.29, "HSE06": 1.01, "DD-PBE0": 1.6, "HSE06, relaxed": 1.02}, {"member": "cell 7, site 131", "HSE06, relaxed": 0.68}, {"member": "cell 8, site 115", "r²SCAN": 0.6, "HSE06": 1.29, "DD-PBE0": 1.88, "HSE06, relaxed": 1.33}, {"member": "cell 8, site 95", "r²SCAN": 0.6, "HSE06": 1.29, "DD-PBE0": 1.89, "HSE06, relaxed": 1.33}], "agreement": {"margin": 0.05, "all methods": {"on_each_member's_sign": {"agree": 15, "disagree": 0}, "on_each_pair's_order": {"agree": 73, "disagree": 8, "too_close_to_tell": 24}}, "r²SCAN against HSE06, relaxed": {"on_each_member's_sign": {"agree": 15, "disagree": 0}, "on_each_pair's_order": {"agree": 83, "disagree": 3, "too_close_to_tell": 19}, "mean_difference": -0.72, "mean_absolute_difference_as_percent_of_the_mean_size": 52.1, "mean_absolute_difference_in_changes_between_members_as_percent_of_their_mean_size": 34.2}, "HSE06 against HSE06, relaxed": {"on_each_member's_sign": {"agree": 15, "disagree": 0}, "on_each_pair's_order": {"agree": 90, "disagree": 0, "too_close_to_tell": 15}, "mean_difference": -0.0353, "mean_absolute_difference_as_percent_of_the_mean_size": 2.6, "mean_absolute_difference_in_changes_between_members_as_percent_of_their_mean_size": 12.1}, "DD-PBE0 against HSE06, relaxed": {"on_each_member's_sign": {"agree": 15, "disagree": 0}, "on_each_pair's_order": {"agree": 89, "disagree": 0, "too_close_to_tell": 16}, "mean_difference": 0.545, "mean_absolute_difference_as_percent_of_the_mean_size": 39.4, "mean_absolute_difference_in_changes_between_members_as_percent_of_their_mean_size": 14.1}}}, {"quantity": "the correlation energy U, which is the second electron's level less the first's, in eV", "methods_and_checks": ["Plane-wave PAW DFT in our DFT code, in periodic amorphous cells of about 72 metal atoms that a learned potential quenched and r²SCAN relaxed. r²SCAN found the structures, and the hybrids are single points there. DD-PBE0 has 1/ε∞ of exact exchange, and HISS is a double range-separated hybrid. Each site is an O that was chosen at random, apart from its cell's others. \"HSE06, relaxed\" is no single point, but has each structure converged again in HSE06. At each charge DFT relaxed starting structures about the site. Where a first round of those gave a form of the wanted sort, with an even number of electrons, a learned potential proposed more. The lowest form of that sort was taken, which needn't be the lowest in the cell. Where hops were searched, it then settled, step by step, into any lower minimum that it reaches with its charge kept, either over less than 0.2 eV or, if that minimum is no hop away, by a way no higher than its lowest hop. The film wasn't annealed about it. At −2 the added O is an oxide ion like the rest, and is taken to be the one that is left over when all O are matched to the perfect film's sites by the least movement. At 0 two O are bonded, as a peroxide. The first starts lay within about 3.5 Å of the chosen O, and were followed wherever they relaxed to. The charge −1, which has one hole within 4.2 Å of the added O, was searched from their forms. A single hole counts as trapped if two atoms have at least 0.45 of its spin in r²SCAN, by Hirshfeld's moments. r²SCAN tends to spread a hole, and to distort the film too little about it. It may find none where a hybrid would, and the hybrids' single points may bind one too weakly. That, or a missed form, would make the correlation energy U too low. So a hole was also relaxed in HSE06 directly, with the metals pushed back from one O near the defect, and the spin set there. It began from r²SCAN's lowest minimum, or from the form with no hole, and r²SCAN's starts may include its result. In \"HSE06, relaxed\", levels and comparisons between sites take the lower of the two forms, unless that hole went over 4.2 Å away. Where it's over 0.1 eV the lower, those comparisons leave out the other methods' values that involve this charge, as a film's means always do. They leave out those values in every method where HSE06's hole didn't stay at the defect, and r²SCAN's lies over 0.2 eV above one that spread or went elsewhere. A formation energy has the Fermi level at the same method's conduction edge, counts O from ½O₂ at rest, and has Kumagai and Oba's correction for a charge's images. A level (q/q′) is the Fermi level at which those charges' lowest forms tie. Unless they say otherwise, levels are counted from the same method's conduction edge in the perfect cell, with its atoms at rest, so a positive one is in the band. The valence edge is that cell's highest filled level, and a level under it means that the holes would rather be in the band. Two charges' forms may lie at different places, and what is calculated from both then includes the energy of that move. A site that has no such form, as one that traps nothing, has no value. At 30 sites of ten such defects in three compositions, r²SCAN's search was repeated with up to twice the starts and other random shakes. Of their 55 forms, 51 kept their energy within 0.05 eV. The other four differed by 0.3 to 0.5 eV (20 to 35% of r²SCAN's mean gap), two each way, so a search can miss a lower form. In cells four times as large, relaxed again in r²SCAN at the lower cutoff and with no new search, 55 formation energies moved by 0.13 eV, and 39 levels by 0.12 (root mean squares; both about 9% of that gap). Those of charged added O, of two holes and of two trapped electrons moved by up to 0.5. At the same structures, 16 r²SCAN levels differed in VASP by 0.04 eV, and 47 formation energies by 0.08 (root mean squares; 3 and 6% of that gap). From each method's conduction edge, 27 two-electron levels of added O, and of N, F or Cl in an O's place, lay on average 0.60 eV higher in r²SCAN than in the RPA with G₀W₀'s edge, and 0.42 higher in HSE06 (20 and 14% of G₀W₀'s gap). DD-PBE0's and HISS's differed from the RPA's by 2 and 4% of it (root mean squares). No energy or level of this defect in an amorphous film was compared with a measurement, so those and their trends with composition are unchecked. We found no sound measured energy of a peroxide of In, Ga or Zn. In crystals, the enthalpies of making Li₂O₂, SrO₂ and BaO₂ from their metals' oxides and O₂ were compared with measured ones, at 298 K and with r²SCAN's harmonic modes. HSE06's were too high by 0.29 eV for each added O (a root mean square; 49% of their size), which misses our bar of 0.2 eV, DD-PBE0's by 49%, HISS's by 41% and r²SCAN's by 27%. HSE06's changes between metals were off by 17% of the measured changes, within our bar of 50%. HSE06's gap of amorphous InGaZnO₄ is 21% under measured ones, and DD-PBE0's and HISS's are 8 to 9% over."], "members": [{"member": "cell 1, site 140", "note": "Its charges' forms lie up to 4.2 Å apart. A form of it settled lower while its hops were searched.", "r²SCAN": -0.6, "HSE06": -1.06, "DD-PBE0": -1.08, "HSE06, relaxed": -1.04}, {"member": "cell 1, site 165", "note": "Its charges' forms lie up to 5.3 Å apart. A form of it settled lower while its hops were searched.", "r²SCAN": -0.69, "HSE06": -1.04, "DD-PBE0": -1.03, "HSE06, relaxed": -0.97}, {"member": "cell 2, site 164", "note": "Its charges' forms lie up to 6.5 Å apart. A form of it settled lower while its hops were searched.", "r²SCAN": -1.06, "HSE06": -1.5, "DD-PBE0": -1.51, "HSE06, relaxed": -1.49}, {"member": "cell 2, site 166", "note": "Its charges' forms lie up to 7.1 Å apart.", "r²SCAN": -0.32, "HSE06": -0.93, "DD-PBE0": -1.03, "HSE06, relaxed": -0.86}, {"member": "cell 3, site 164", "note": "Its charges' forms lie up to 4.6 Å apart.", "r²SCAN": -0.6, "HSE06": -1.04, "DD-PBE0": -1.06, "HSE06, relaxed": -1.02}, {"member": "cell 3, site 99", "note": "Its charges' forms lie up to 3.5 Å apart.", "r²SCAN": -0.54, "HSE06": -1.03, "DD-PBE0": -1.07, "HSE06, relaxed": -1.04}, {"member": "cell 4, site 120", "note": "Its charges' forms lie up to 7.8 Å apart. A form of it settled lower while its hops were searched.", "r²SCAN": -0.35, "HSE06": -0.84, "DD-PBE0": -0.89, "HSE06, relaxed": -0.8}, {"member": "cell 4, site 93", "note": "Its charges' forms lie up to 5.5 Å apart.", "r²SCAN": -0.08, "HSE06": -0.71, "DD-PBE0": -0.78, "HSE06, relaxed": -0.64}, {"member": "cell 5, site 73", "note": "Its charges' forms lie up to 2.3 Å apart.", "r²SCAN": -0.13, "HSE06": -0.61, "DD-PBE0": -0.67, "HSE06, relaxed": -0.64}, {"member": "cell 5, site 87", "note": "Its charges' forms lie up to 7.9 Å apart.", "r²SCAN": 0.64, "HSE06": 0.14, "DD-PBE0": 0.07, "HSE06, relaxed": 0.12}, {"member": "cell 6, site 160", "note": "Its charges' forms lie up to 7.0 Å apart.", "r²SCAN": 0.23, "HSE06": -0.14, "DD-PBE0": -0.12, "HSE06, relaxed": -0.12}, {"member": "cell 6, site 92", "note": "Its charges' forms lie up to 2.8 Å apart.", "r²SCAN": 0.36, "HSE06": -0.01, "DD-PBE0": -0.02, "HSE06, relaxed": -0.03}, {"member": "cell 7, site 105", "note": "Its charges' forms lie up to 5.4 Å apart. A form of it settled lower while its hops were searched.", "r²SCAN": -0.35, "HSE06": -0.71, "DD-PBE0": -0.7, "HSE06, relaxed": -0.74}, {"member": "cell 7, site 131", "note": "Its charges' forms lie up to 5.1 Å apart.", "HSE06, relaxed": -1.25}, {"member": "cell 8, site 115", "note": "Its charges' forms lie up to 2.5 Å apart.", "r²SCAN": -0.13, "HSE06": -0.66, "DD-PBE0": -0.68, "HSE06, relaxed": -0.62}, {"member": "cell 8, site 95", "note": "Its charges' forms lie up to 3.9 Å apart.", "r²SCAN": 0.1, "HSE06": -0.32, "DD-PBE0": -0.32, "HSE06, relaxed": -0.28}], "agreement": {"margin": 0.05, "all methods": {"on_each_member's_sign": {"agree": 11, "disagree": 4}, "on_each_pair's_order": {"agree": 81, "disagree": 14, "too_close_to_tell": 10}}, "r²SCAN against HSE06, relaxed": {"on_each_member's_sign": {"agree": 12, "disagree": 2, "too_close_to_tell": 1}, "on_each_pair's_order": {"agree": 93, "disagree": 2, "too_close_to_tell": 10}, "mean_difference": 0.443, "mean_absolute_difference_as_percent_of_the_mean_size": 63.9, "mean_absolute_difference_in_changes_between_members_as_percent_of_their_mean_size": 18.0}, "HSE06 against HSE06, relaxed": {"on_each_member's_sign": {"agree": 14, "disagree": 0, "too_close_to_tell": 1}, "on_each_pair's_order": {"agree": 94, "disagree": 0, "too_close_to_tell": 11}, "mean_difference": -0.0193, "mean_absolute_difference_as_percent_of_the_mean_size": 4.9, "mean_absolute_difference_in_changes_between_members_as_percent_of_their_mean_size": 8.3}, "DD-PBE0 against HSE06, relaxed": {"on_each_member's_sign": {"agree": 14, "disagree": 0, "too_close_to_tell": 1}, "on_each_pair's_order": {"agree": 89, "disagree": 1, "too_close_to_tell": 15}, "mean_difference": -0.048, "mean_absolute_difference_as_percent_of_the_mean_size": 7.9, "mean_absolute_difference_in_changes_between_members_as_percent_of_their_mean_size": 11.7}}}, {"quantity": "the formation energy at charge 0, in eV", "methods_and_checks": ["Plane-wave PAW DFT in our DFT code, in periodic amorphous cells of about 72 metal atoms that a learned potential quenched and r²SCAN relaxed. r²SCAN found the structures, and the hybrids are single points there. DD-PBE0 has 1/ε∞ of exact exchange, and HISS is a double range-separated hybrid. Each site is an O that was chosen at random, apart from its cell's others. \"HSE06, relaxed\" is no single point, but has each structure converged again in HSE06. At each charge DFT relaxed starting structures about the site. Where a first round of those gave a form of the wanted sort, with an even number of electrons, a learned potential proposed more. The lowest form of that sort was taken, which needn't be the lowest in the cell. Where hops were searched, it then settled, step by step, into any lower minimum that it reaches with its charge kept, either over less than 0.2 eV or, if that minimum is no hop away, by a way no higher than its lowest hop. The film wasn't annealed about it. At −2 the added O is an oxide ion like the rest, and is taken to be the one that is left over when all O are matched to the perfect film's sites by the least movement. At 0 two O are bonded, as a peroxide. The first starts lay within about 3.5 Å of the chosen O, and were followed wherever they relaxed to. The charge −1, which has one hole within 4.2 Å of the added O, was searched from their forms. A single hole counts as trapped if two atoms have at least 0.45 of its spin in r²SCAN, by Hirshfeld's moments. r²SCAN tends to spread a hole, and to distort the film too little about it. It may find none where a hybrid would, and the hybrids' single points may bind one too weakly. That, or a missed form, would make the correlation energy U too low. So a hole was also relaxed in HSE06 directly, with the metals pushed back from one O near the defect, and the spin set there. It began from r²SCAN's lowest minimum, or from the form with no hole, and r²SCAN's starts may include its result. In \"HSE06, relaxed\", levels and comparisons between sites take the lower of the two forms, unless that hole went over 4.2 Å away. Where it's over 0.1 eV the lower, those comparisons leave out the other methods' values that involve this charge, as a film's means always do. They leave out those values in every method where HSE06's hole didn't stay at the defect, and r²SCAN's lies over 0.2 eV above one that spread or went elsewhere. A formation energy has the Fermi level at the same method's conduction edge, counts O from ½O₂ at rest, and has Kumagai and Oba's correction for a charge's images. A level (q/q′) is the Fermi level at which those charges' lowest forms tie. Unless they say otherwise, levels are counted from the same method's conduction edge in the perfect cell, with its atoms at rest, so a positive one is in the band. The valence edge is that cell's highest filled level, and a level under it means that the holes would rather be in the band. Two charges' forms may lie at different places, and what is calculated from both then includes the energy of that move. A site that has no such form, as one that traps nothing, has no value. At 30 sites of ten such defects in three compositions, r²SCAN's search was repeated with up to twice the starts and other random shakes. Of their 55 forms, 51 kept their energy within 0.05 eV. The other four differed by 0.3 to 0.5 eV (20 to 35% of r²SCAN's mean gap), two each way, so a search can miss a lower form. In cells four times as large, relaxed again in r²SCAN at the lower cutoff and with no new search, 55 formation energies moved by 0.13 eV, and 39 levels by 0.12 (root mean squares; both about 9% of that gap). Those of charged added O, of two holes and of two trapped electrons moved by up to 0.5. At the same structures, 16 r²SCAN levels differed in VASP by 0.04 eV, and 47 formation energies by 0.08 (root mean squares; 3 and 6% of that gap). From each method's conduction edge, 27 two-electron levels of added O, and of N, F or Cl in an O's place, lay on average 0.60 eV higher in r²SCAN than in the RPA with G₀W₀'s edge, and 0.42 higher in HSE06 (20 and 14% of G₀W₀'s gap). DD-PBE0's and HISS's differed from the RPA's by 2 and 4% of it (root mean squares). No energy or level of this defect in an amorphous film was compared with a measurement, so those and their trends with composition are unchecked. We found no sound measured energy of a peroxide of In, Ga or Zn. In crystals, the enthalpies of making Li₂O₂, SrO₂ and BaO₂ from their metals' oxides and O₂ were compared with measured ones, at 298 K and with r²SCAN's harmonic modes. HSE06's were too high by 0.29 eV for each added O (a root mean square; 49% of their size), which misses our bar of 0.2 eV, DD-PBE0's by 49%, HISS's by 41% and r²SCAN's by 27%. HSE06's changes between metals were off by 17% of the measured changes, within our bar of 50%. HSE06's gap of amorphous InGaZnO₄ is 21% under measured ones, and DD-PBE0's and HISS's are 8 to 9% over."], "members": [{"member": "cell 1, site 140", "r²SCAN": 0.63, "HSE06": 0.8, "DD-PBE0": 0.77, "HSE06, relaxed": 0.77}, {"member": "cell 1, site 165", "note": "A form of it settled lower while its hops were searched.", "r²SCAN": 0.71, "HSE06": 0.92, "DD-PBE0": 0.92, "HSE06, relaxed": 0.91}, {"member": "cell 2, site 164", "r²SCAN": 0.54, "HSE06": 0.63, "DD-PBE0": 0.57, "HSE06, relaxed": 0.62}, {"member": "cell 2, site 166", "r²SCAN": 1.09, "HSE06": 1.3, "DD-PBE0": 1.3, "HSE06, relaxed": 1.3}, {"member": "cell 3, site 164", "r²SCAN": 0.73, "HSE06": 0.9, "DD-PBE0": 0.88, "HSE06, relaxed": 0.89}, {"member": "cell 3, site 99", "r²SCAN": 1.04, "HSE06": 1.15, "DD-PBE0": 1.13, "HSE06, relaxed": 1.14}, {"member": "cell 4, site 120", "r²SCAN": 0.88, "HSE06": 1.06, "DD-PBE0": 1.05, "HSE06, relaxed": 1.05}, {"member": "cell 4, site 93", "r²SCAN": 1.0, "HSE06": 1.14, "DD-PBE0": 1.12, "HSE06, relaxed": 1.13}, {"member": "cell 5, site 73", "r²SCAN": 0.13, "HSE06": 0.32, "DD-PBE0": 0.31, "HSE06, relaxed": 0.31}, {"member": "cell 5, site 87", "r²SCAN": 0.9, "HSE06": 1.08, "DD-PBE0": 1.05, "HSE06, relaxed": 1.08}, {"member": "cell 6, site 160", "HSE06": 1.32, "DD-PBE0": 1.29, "HSE06, relaxed": 1.32}, {"member": "cell 6, site 92", "r²SCAN": 0.9, "HSE06": 1.08, "DD-PBE0": 1.07, "HSE06, relaxed": 1.07}, {"member": "cell 7, site 105", "r²SCAN": 1.05, "HSE06": 1.21, "DD-PBE0": 1.2, "HSE06, relaxed": 1.19}, {"member": "cell 7, site 131", "r²SCAN": 1.19, "HSE06": 1.4, "DD-PBE0": 1.39, "HSE06, relaxed": 1.38}, {"member": "cell 8, site 115", "r²SCAN": 0.88, "HSE06": 1.0, "DD-PBE0": 0.97, "HSE06, relaxed": 0.98}, {"member": "cell 8, site 95", "r²SCAN": 1.11, "HSE06": 1.33, "DD-PBE0": 1.33, "HSE06, relaxed": 1.32}]}, {"quantity": "the formation energy at charge −1, in eV", "methods_and_checks": ["Plane-wave PAW DFT in our DFT code, in periodic amorphous cells of about 72 metal atoms that a learned potential quenched and r²SCAN relaxed. r²SCAN found the structures, and the hybrids are single points there. DD-PBE0 has 1/ε∞ of exact exchange, and HISS is a double range-separated hybrid. Each site is an O that was chosen at random, apart from its cell's others. \"HSE06, relaxed\" is no single point, but has each structure converged again in HSE06. At each charge DFT relaxed starting structures about the site. Where a first round of those gave a form of the wanted sort, with an even number of electrons, a learned potential proposed more. The lowest form of that sort was taken, which needn't be the lowest in the cell. Where hops were searched, it then settled, step by step, into any lower minimum that it reaches with its charge kept, either over less than 0.2 eV or, if that minimum is no hop away, by a way no higher than its lowest hop. The film wasn't annealed about it. At −2 the added O is an oxide ion like the rest, and is taken to be the one that is left over when all O are matched to the perfect film's sites by the least movement. At 0 two O are bonded, as a peroxide. The first starts lay within about 3.5 Å of the chosen O, and were followed wherever they relaxed to. The charge −1, which has one hole within 4.2 Å of the added O, was searched from their forms. A single hole counts as trapped if two atoms have at least 0.45 of its spin in r²SCAN, by Hirshfeld's moments. r²SCAN tends to spread a hole, and to distort the film too little about it. It may find none where a hybrid would, and the hybrids' single points may bind one too weakly. That, or a missed form, would make the correlation energy U too low. So a hole was also relaxed in HSE06 directly, with the metals pushed back from one O near the defect, and the spin set there. It began from r²SCAN's lowest minimum, or from the form with no hole, and r²SCAN's starts may include its result. In \"HSE06, relaxed\", levels and comparisons between sites take the lower of the two forms, unless that hole went over 4.2 Å away. Where it's over 0.1 eV the lower, those comparisons leave out the other methods' values that involve this charge, as a film's means always do. They leave out those values in every method where HSE06's hole didn't stay at the defect, and r²SCAN's lies over 0.2 eV above one that spread or went elsewhere. A formation energy has the Fermi level at the same method's conduction edge, counts O from ½O₂ at rest, and has Kumagai and Oba's correction for a charge's images. A level (q/q′) is the Fermi level at which those charges' lowest forms tie. Unless they say otherwise, levels are counted from the same method's conduction edge in the perfect cell, with its atoms at rest, so a positive one is in the band. The valence edge is that cell's highest filled level, and a level under it means that the holes would rather be in the band. Two charges' forms may lie at different places, and what is calculated from both then includes the energy of that move. A site that has no such form, as one that traps nothing, has no value. At 30 sites of ten such defects in three compositions, r²SCAN's search was repeated with up to twice the starts and other random shakes. Of their 55 forms, 51 kept their energy within 0.05 eV. The other four differed by 0.3 to 0.5 eV (20 to 35% of r²SCAN's mean gap), two each way, so a search can miss a lower form. In cells four times as large, relaxed again in r²SCAN at the lower cutoff and with no new search, 55 formation energies moved by 0.13 eV, and 39 levels by 0.12 (root mean squares; both about 9% of that gap). Those of charged added O, of two holes and of two trapped electrons moved by up to 0.5. At the same structures, 16 r²SCAN levels differed in VASP by 0.04 eV, and 47 formation energies by 0.08 (root mean squares; 3 and 6% of that gap). From each method's conduction edge, 27 two-electron levels of added O, and of N, F or Cl in an O's place, lay on average 0.60 eV higher in r²SCAN than in the RPA with G₀W₀'s edge, and 0.42 higher in HSE06 (20 and 14% of G₀W₀'s gap). DD-PBE0's and HISS's differed from the RPA's by 2 and 4% of it (root mean squares). No energy or level of this defect in an amorphous film was compared with a measurement, so those and their trends with composition are unchecked. We found no sound measured energy of a peroxide of In, Ga or Zn. In crystals, the enthalpies of making Li₂O₂, SrO₂ and BaO₂ from their metals' oxides and O₂ were compared with measured ones, at 298 K and with r²SCAN's harmonic modes. HSE06's were too high by 0.29 eV for each added O (a root mean square; 49% of their size), which misses our bar of 0.2 eV, DD-PBE0's by 49%, HISS's by 41% and r²SCAN's by 27%. HSE06's changes between metals were off by 17% of the measured changes, within our bar of 50%. HSE06's gap of amorphous InGaZnO₄ is 21% under measured ones, and DD-PBE0's and HISS's are 8 to 9% over."], "members": [{"member": "cell 1, site 140", "note": "Its own metals are InGa2.", "r²SCAN": 0.0, "HSE06": 0.26, "DD-PBE0": -0.19, "HSE06, relaxed": 0.2}, {"member": "cell 1, site 165", "note": "Its own metals are Ga2.", "r²SCAN": 0.03, "HSE06": 0.26, "DD-PBE0": -0.18, "HSE06, relaxed": 0.19}, {"member": "cell 2, site 164", "note": "Its own metals are InGa.", "r²SCAN": 0.14, "HSE06": 0.33, "DD-PBE0": -0.15, "HSE06, relaxed": 0.3}, {"member": "cell 2, site 166", "note": "Its own metals are InGa2.", "r²SCAN": 0.13, "HSE06": 0.41, "DD-PBE0": -0.01, "HSE06, relaxed": 0.33}, {"member": "cell 3, site 164", "note": "Its own metals are In2Ga.", "r²SCAN": 0.04, "HSE06": 0.26, "DD-PBE0": -0.19, "HSE06, relaxed": 0.21}, {"member": "cell 3, site 99", "note": "Its own metals are InGa2.", "r²SCAN": 0.43, "HSE06": 0.67, "DD-PBE0": 0.23, "HSE06, relaxed": 0.64}, {"member": "cell 4, site 120", "note": "Its own metals are In2Ga.", "r²SCAN": 0.12, "HSE06": 0.37, "DD-PBE0": -0.06, "HSE06, relaxed": 0.31}, {"member": "cell 4, site 93", "note": "Its own metals are Ga3.", "r²SCAN": -0.09, "HSE06": 0.25, "DD-PBE0": -0.17, "HSE06, relaxed": 0.16}, {"member": "cell 5, site 73", "note": "Its own metals are In2Ga.", "r²SCAN": -0.66, "HSE06": -0.4, "DD-PBE0": -0.84, "HSE06, relaxed": -0.43}, {"member": "cell 5, site 87", "note": "Its own metals are In2Ga.", "r²SCAN": -0.66, "HSE06": -0.4, "DD-PBE0": -0.84, "HSE06, relaxed": -0.43}, {"member": "cell 6, site 160", "note": "Its own metals are Ga2.", "r²SCAN": 0.01, "HSE06": 0.2, "DD-PBE0": -0.26, "HSE06, relaxed": 0.16}, {"member": "cell 6, site 92", "note": "Its own metals are InGa2.", "r²SCAN": -0.62, "HSE06": -0.42, "DD-PBE0": -0.87, "HSE06, relaxed": -0.46}, {"member": "cell 7, site 105", "note": "Its own metals are In2Ga2.", "r²SCAN": -0.09, "HSE06": 0.07, "DD-PBE0": -0.41, "HSE06, relaxed": 0.03}, {"member": "cell 7, site 131", "note": "Its own metals are In2Ga2.", "HSE06, relaxed": 0.4}, {"member": "cell 8, site 115", "note": "Its own metals are InGa2.", "r²SCAN": -0.13, "HSE06": 0.14, "DD-PBE0": -0.3, "HSE06, relaxed": 0.08}, {"member": "cell 8, site 95", "note": "Its own metals are InGa2.", "r²SCAN": -0.13, "HSE06": 0.14, "DD-PBE0": -0.31, "HSE06, relaxed": 0.08}], "agreement": {"margin": 0.05, "all methods": {"on_each_member's_sign": {"agree": 4, "disagree": 10, "too_close_to_tell": 1}, "on_each_pair's_order": {"agree": 70, "disagree": 8, "too_close_to_tell": 27}}, "r²SCAN against HSE06, relaxed": {"on_each_member's_sign": {"agree": 7, "disagree": 3, "too_close_to_tell": 5}, "on_each_pair's_order": {"agree": 83, "disagree": 0, "too_close_to_tell": 22}, "mean_difference": -0.19, "mean_absolute_difference_as_percent_of_the_mean_size": 71.1, "mean_absolute_difference_in_changes_between_members_as_percent_of_their_mean_size": 12.3}, "HSE06 against HSE06, relaxed": {"on_each_member's_sign": {"agree": 14, "disagree": 0, "too_close_to_tell": 1}, "on_each_pair's_order": {"agree": 86, "disagree": 0, "too_close_to_tell": 19}, "mean_difference": 0.0513, "mean_absolute_difference_as_percent_of_the_mean_size": 19.2, "mean_absolute_difference_in_changes_between_members_as_percent_of_their_mean_size": 6.6}, "DD-PBE0 against HSE06, relaxed": {"on_each_member's_sign": {"agree": 4, "disagree": 9, "too_close_to_tell": 2}, "on_each_pair's_order": {"agree": 80, "disagree": 0, "too_close_to_tell": 25}, "mean_difference": -0.395, "mean_absolute_difference_as_percent_of_the_mean_size": 147.6, "mean_absolute_difference_in_changes_between_members_as_percent_of_their_mean_size": 11.3}}}, {"quantity": "the formation energy at charge −2, in eV", "methods_and_checks": ["Plane-wave PAW DFT in our DFT code, in periodic amorphous cells of about 72 metal atoms that a learned potential quenched and r²SCAN relaxed. r²SCAN found the structures, and the hybrids are single points there. DD-PBE0 has 1/ε∞ of exact exchange, and HISS is a double range-separated hybrid. Each site is an O that was chosen at random, apart from its cell's others. \"HSE06, relaxed\" is no single point, but has each structure converged again in HSE06. At each charge DFT relaxed starting structures about the site. Where a first round of those gave a form of the wanted sort, with an even number of electrons, a learned potential proposed more. The lowest form of that sort was taken, which needn't be the lowest in the cell. Where hops were searched, it then settled, step by step, into any lower minimum that it reaches with its charge kept, either over less than 0.2 eV or, if that minimum is no hop away, by a way no higher than its lowest hop. The film wasn't annealed about it. At −2 the added O is an oxide ion like the rest, and is taken to be the one that is left over when all O are matched to the perfect film's sites by the least movement. At 0 two O are bonded, as a peroxide. The first starts lay within about 3.5 Å of the chosen O, and were followed wherever they relaxed to. The charge −1, which has one hole within 4.2 Å of the added O, was searched from their forms. A single hole counts as trapped if two atoms have at least 0.45 of its spin in r²SCAN, by Hirshfeld's moments. r²SCAN tends to spread a hole, and to distort the film too little about it. It may find none where a hybrid would, and the hybrids' single points may bind one too weakly. That, or a missed form, would make the correlation energy U too low. So a hole was also relaxed in HSE06 directly, with the metals pushed back from one O near the defect, and the spin set there. It began from r²SCAN's lowest minimum, or from the form with no hole, and r²SCAN's starts may include its result. In \"HSE06, relaxed\", levels and comparisons between sites take the lower of the two forms, unless that hole went over 4.2 Å away. Where it's over 0.1 eV the lower, those comparisons leave out the other methods' values that involve this charge, as a film's means always do. They leave out those values in every method where HSE06's hole didn't stay at the defect, and r²SCAN's lies over 0.2 eV above one that spread or went elsewhere. A formation energy has the Fermi level at the same method's conduction edge, counts O from ½O₂ at rest, and has Kumagai and Oba's correction for a charge's images. A level (q/q′) is the Fermi level at which those charges' lowest forms tie. Unless they say otherwise, levels are counted from the same method's conduction edge in the perfect cell, with its atoms at rest, so a positive one is in the band. The valence edge is that cell's highest filled level, and a level under it means that the holes would rather be in the band. Two charges' forms may lie at different places, and what is calculated from both then includes the energy of that move. A site that has no such form, as one that traps nothing, has no value. At 30 sites of ten such defects in three compositions, r²SCAN's search was repeated with up to twice the starts and other random shakes. Of their 55 forms, 51 kept their energy within 0.05 eV. The other four differed by 0.3 to 0.5 eV (20 to 35% of r²SCAN's mean gap), two each way, so a search can miss a lower form. In cells four times as large, relaxed again in r²SCAN at the lower cutoff and with no new search, 55 formation energies moved by 0.13 eV, and 39 levels by 0.12 (root mean squares; both about 9% of that gap). Those of charged added O, of two holes and of two trapped electrons moved by up to 0.5. At the same structures, 16 r²SCAN levels differed in VASP by 0.04 eV, and 47 formation energies by 0.08 (root mean squares; 3 and 6% of that gap). From each method's conduction edge, 27 two-electron levels of added O, and of N, F or Cl in an O's place, lay on average 0.60 eV higher in r²SCAN than in the RPA with G₀W₀'s edge, and 0.42 higher in HSE06 (20 and 14% of G₀W₀'s gap). DD-PBE0's and HISS's differed from the RPA's by 2 and 4% of it (root mean squares). No energy or level of this defect in an amorphous film was compared with a measurement, so those and their trends with composition are unchecked. We found no sound measured energy of a peroxide of In, Ga or Zn. In crystals, the enthalpies of making Li₂O₂, SrO₂ and BaO₂ from their metals' oxides and O₂ were compared with measured ones, at 298 K and with r²SCAN's harmonic modes. HSE06's were too high by 0.29 eV for each added O (a root mean square; 49% of their size), which misses our bar of 0.2 eV, DD-PBE0's by 49%, HISS's by 41% and r²SCAN's by 27%. HSE06's changes between metals were off by 17% of the measured changes, within our bar of 50%. HSE06's gap of amorphous InGaZnO₄ is 21% under measured ones, and DD-PBE0's and HISS's are 8 to 9% over."], "members": [{"member": "cell 1, site 140", "note": "Its own metals are InGa2. A form of it settled lower while its hops were searched.", "r²SCAN": -1.24, "HSE06": -1.33, "DD-PBE0": -2.22, "HSE06, relaxed": -1.41}, {"member": "cell 1, site 165", "note": "Its own metals are InGa2.", "r²SCAN": -1.35, "HSE06": -1.44, "DD-PBE0": -2.32, "HSE06, relaxed": -1.51}, {"member": "cell 2, site 164", "note": "Its own metals are In2Ga. A form of it settled lower while its hops were searched.", "r²SCAN": -1.32, "HSE06": -1.46, "DD-PBE0": -2.38, "HSE06, relaxed": -1.51}, {"member": "cell 2, site 166", "note": "Its own metals are InGa2.", "r²SCAN": -1.16, "HSE06": -1.42, "DD-PBE0": -2.35, "HSE06, relaxed": -1.49}, {"member": "cell 3, site 164", "note": "Its own metals are In2Ga2.", "r²SCAN": -1.26, "HSE06": -1.41, "DD-PBE0": -2.32, "HSE06, relaxed": -1.49}, {"member": "cell 3, site 99", "note": "Its own metals are InGa3.", "r²SCAN": -0.72, "HSE06": -0.84, "DD-PBE0": -1.73, "HSE06, relaxed": -0.91}, {"member": "cell 4, site 120", "note": "Its own metals are In2Ga. A form of it settled lower while its hops were searched.", "r²SCAN": -0.99, "HSE06": -1.16, "DD-PBE0": -2.06, "HSE06, relaxed": -1.24}, {"member": "cell 4, site 93", "note": "Its own metals are Ga3.", "r²SCAN": -1.27, "HSE06": -1.36, "DD-PBE0": -2.24, "HSE06, relaxed": -1.45}, {"member": "cell 5, site 73", "note": "Its own metals are In2Ga.", "r²SCAN": -1.57, "HSE06": -1.74, "DD-PBE0": -2.65, "HSE06, relaxed": -1.81}, {"member": "cell 5, site 87", "note": "Its own metals are In2Ga.", "r²SCAN": -1.57, "HSE06": -1.74, "DD-PBE0": -2.65, "HSE06, relaxed": -1.81}, {"member": "cell 6, site 160", "note": "Its own metals are Ga3.", "r²SCAN": -0.97, "HSE06": -1.06, "DD-PBE0": -1.93, "HSE06, relaxed": -1.12}, {"member": "cell 6, site 92", "note": "Its own metals are InGa2.", "r²SCAN": -1.77, "HSE06": -1.94, "DD-PBE0": -2.83, "HSE06, relaxed": -2.01}, {"member": "cell 7, site 105", "note": "Its own metals are In2Ga2. A form of it settled lower while its hops were searched.", "r²SCAN": -1.57, "HSE06": -1.78, "DD-PBE0": -2.71, "HSE06, relaxed": -1.86}, {"member": "cell 7, site 131", "note": "Its own metals are In2Ga2.", "r²SCAN": -1.55, "HSE06": -1.75, "DD-PBE0": -2.67, "HSE06, relaxed": -1.83}, {"member": "cell 8, site 115", "note": "Its own metals are InGa2.", "r²SCAN": -1.27, "HSE06": -1.38, "DD-PBE0": -2.26, "HSE06, relaxed": -1.43}, {"member": "cell 8, site 95", "note": "Its own metals are InGa2.", "r²SCAN": -1.27, "HSE06": -1.38, "DD-PBE0": -2.26, "HSE06, relaxed": -1.43}], "agreement": {"margin": 0.05, "all methods": {"on_each_member's_sign": {"agree": 16, "disagree": 0}, "on_each_pair's_order": {"agree": 88, "disagree": 6, "too_close_to_tell": 26}}, "HSE06 against r²SCAN": {"on_each_member's_sign": {"agree": 16, "disagree": 0}, "on_each_pair's_order": {"agree": 90, "disagree": 2, "too_close_to_tell": 28}, "mean_difference": -0.146, "mean_absolute_difference_as_percent_of_the_mean_size": 11.2, "mean_absolute_difference_in_changes_between_members_as_percent_of_their_mean_size": 19.0}, "DD-PBE0 against r²SCAN": {"on_each_member's_sign": {"agree": 16, "disagree": 0}, "on_each_pair's_order": {"agree": 91, "disagree": 4, "too_close_to_tell": 25}, "mean_difference": -1.05, "mean_absolute_difference_as_percent_of_the_mean_size": 80.2, "mean_absolute_difference_in_changes_between_members_as_percent_of_their_mean_size": 25.8}, "HSE06, relaxed against r²SCAN": {"on_each_member's_sign": {"agree": 16, "disagree": 0}, "on_each_pair's_order": {"agree": 90, "disagree": 3, "too_close_to_tell": 27}, "mean_difference": -0.216, "mean_absolute_difference_as_percent_of_the_mean_size": 16.6, "mean_absolute_difference_in_changes_between_members_as_percent_of_their_mean_size": 20.6}}}]}